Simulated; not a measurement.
{"formula": "RbNaAuH3", "space_group": "P6_3/mmc", "property": "band gap", "method": {"name": "HSE06, without phonons or spin–orbit coupling, but for the values that name the coupling", "program": "dft", "known_error": "In our tests on 150 semiconductors to which it gave 1 to 4 eV, HSE06 missed the measured gap by 0.3 eV on average, and was up to about 1 eV too narrow in ionic ones."}, "notes": ["HSE06's band edges were sought on its k-mesh, at points where the ground state's bands lie at or near their edges, and where its own levels pointed to a narrower gap. So a place that symmetry doesn't fix is usually taken from those bands, and is only rough.", "The change that spin–orbit coupling makes to the gap is from HSE06 made self-consistent with it.", "Coordinates of k are in the reciprocal axes of the conventional cell."], "values": {"band_gap_eV": 2.81, "gap_type": "indirect", "valence_top_at": "M", "conduction_bottom_at": "near k = (0, 0, 0.29)", "least_direct_gap_eV": 3.26, "least_direct_gap_at": "near k = (0, 0, 0.25)", "band_gap_with_spin_orbit_eV": 2.8, "least_direct_gap_with_spin_orbit_eV": 3.16}, "structure": {"cell": {"a": 6.156, "c": 6.616}, "sites": [["Rb", "2c", "1/3", "2/3", 0.25], ["Na", "2a", 0, 0, 0], ["Au", "2d", "1/3", "2/3", 0.75], ["H", "6h", 0.8294, 0.6588, 0.25]], "relaxed_in": "r²SCAN", "starting_structure": "a calculated one from the Alexandria database"}, "ground_state": {"method": "r²SCAN", "program": "dft", "energy_above_hull_meV_per_atom": 72, "band_gap_eV": 2.24, "band_gap_with_spin_orbit_eV": 2.23, "magnetic_order": "none"}, "run_times": {"this_property": ["HSE06 single point with band energies, 2 runs (12 atoms): 9 s (3×3×3 k-mesh, bands at 3 k-points) and 11 s (4×4×4 k-mesh, bands at 1 k-point) on 16 vCPUs (Intel Xeon).", "HSE06+SOC single point with band energies (12 atoms, 3×3×3 k-mesh, bands at 3 k-points): 74 s on 16 vCPUs (Intel Xeon).", "Together these used 25 vCPU-minutes."]}}